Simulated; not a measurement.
{"formula": "C5H5CoN7O2", "space_group": "P2_1/c", "property": "Bader charges", "method": {"name": "r²SCAN+rVV10, with Bader's analysis of the density", "program": "our DFT code", "known_error": "In our tests on over 100 crystals, our DFT code's and VASP's mean charges of an element differed by 0.01 e in the median, and by about 0.3 e at most, in perchlorates, where our DFT code's match a calculation with all the electrons."}, "notes": ["Sites are numbered by element in the order of the structure's list, and are given only where an element's atoms differ by 0.05 e or more.", "A Bader charge is not an oxidation state: in a salt it's usually smaller, and in an alloy it also counts how the atoms share the space.", "Our own script averages the atoms' charges, and gives any maximum of the density on a bond between two like atoms of a non-metal or metalloid to those atoms.", "The remaining notes are on the crystal's structure and ground state.", "r²SCAN makes azides too stable beside N₂. So an azide can seem stable though the real one would release energy by giving off N₂.", "Without a U, the gap in r²SCAN+rVV10 of a compound with moments on an open d shell can be several times too narrow.", "r²SCAN+rVV10 can choose the wrong magnetic order, or give one to a crystal that really has none."], "caution": "The crystal's structure or ground state is in some doubt; see the notes after the results.", "structure": {"cell": {"a": 6.874, "b": 10.035, "c": 12.651, "beta": 112.61}, "sites": [["Co", "4e", 0.1892, 0.1115, 0.0409], ["C", "4e", 0.2071, 0.1061, 0.2937], ["C", "4e", 0.2064, 0.1995, 0.3752], ["C", "4e", 0.2264, 0.5272, 0.8277], ["C", "4e", 0.2279, 0.053, 0.5105], ["C", "4e", 0.2383, 0.5504, 0.9376], ["O", "4e", 0.1999, 0.0663, 0.8757], ["O", "4e", 0.4867, 0.6114, 0.3877], ["N", "4e", 0.1415, 0.5978, 0.5451], ["N", "4e", 0.1918, 0.195, 0.7195], ["N", "4e", 0.1946, 0.175, 0.1983], ["N", "4e", 0.1998, 0.1808, 0.8251], ["N", "4e", 0.2108, 0.1814, 0.4804], ["N", "4e", 0.243, 0.6841, 0.6063], ["N", "4e", 0.3378, 0.7307, 0.1652], ["H", "4e", 0.2343, 0.6086, 0.7739], ["H", "4e", 0.2339, 0.0315, 0.5955], ["H", "4e", 0.2553, 0.6514, 0.9692], ["H", "4e", 0.3867, 0.5385, 0.3843], ["H", "4e", 0.4305, 0.6559, 0.3136]], "relaxed_in": "r²SCAN+rVV10", "starting_structure": "a measured one from the Crystallography Open Database"}, "values": {"mean_charges_e": {"Co": 1.38, "C": 0.42, "O": -0.97, "N": -0.45, "H": 0.32}, "charges_of_unlike_sites_e": {"C1": 0.5, "C2": 1.02, "C3": 0.02, "C4": 0.55, "C5": 0.0, "O1": -0.68, "O2": -1.26, "N1": -0.39, "N2": -0.07, "N3": -0.73, "N4": -0.27, "N5": -1.32, "N6": -0.22, "N7": -0.13, "H1": 0.1, "H2": 0.13, "H3": 0.09, "H4": 0.65, "H5": 0.63}, "mean_basin_volumes_Å3": {"Co": 9.8, "C": 9.4, "O": 16.5, "N": 12.6, "H": 4.2}}, "ground_state": {"method": "r²SCAN+rVV10", "program": "our DFT code", "energy_above_hull_meV_per_atom": 370, "magnetic_order": "ferromagnetic", "kind_of_order_is_decided_in_this_method": false}, "notes_on_the_results": {"notes": ["The remaining notes are on the crystal's structure and ground state.", "The magnetic order is undecided, since the lowest states are too close to rank with confidence.", "The gap depends on the order: in r²SCAN+rVV10 and on the same k-points, another state, with opposed spins and no net moment, has a gap that is 0.10 eV wider."]}, "run_times": {"this_property": ["Our DFT code, r²SCAN+rVV10 single point with Bader charges (80 atoms, 60 k-points, spin-polarised): 5.0 min on 16 vCPUs (AMD EPYC)."]}}